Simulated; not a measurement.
{"defect": "Al in place of Si", "place": "2.6 Å from the electrode's outer plane at interface 1", "stack": "amorphous SiO₂ between Ru(0001) electrodes with 1.1 more O per nm²", "series": ["Al in place of the oxide's cation, in a stack of amorphous SiO₂ between Ru(0001) electrodes with 1.1 more O per nm², by its depth", "Impurities in place of the oxide's cation at interface 1, in a stack of amorphous SiO₂ between Ru(0001) electrodes with 1.1 more O per nm², by the element", "Al in place of the oxide's cation at the interface, for amorphous SiO₂ between electrodes, by the electrode"], "model": "The clean cell has 185 atoms and an area of 95 Å², with sides of 9.8 and 9.8 Å. It repeats the electrode and the oxide with no vacuum, so it's a shorted capacitor with two interfaces, whose outer planes of metal are 21.1 Å apart. The electrode is 5 atomic planes of hcp Ru(0001). It has r²SCAN's lattice. The oxide has 1 O atom beyond its formula for each interface. The learned potential PET-MAD melted the oxide and cooled it over 19 ps to its bulk's density, with springs that kept the electrode whole, the silica fully bonded and the layers from mixing. r²SCAN took the lowest of 2 such stacks, tried 14 local disturbances on it (none of the last round lowered it by over 0.06 eV), and relaxed its atoms and period. A later switch of two bonds lowered it by 0.7 eV, and is included. It is one model, and a real interface has many structures. A barrier comes from a straight line through the oxide's inner potentials, extended towards the metal, though in a glass they can bend. ", "method": "Plane-wave PAW DFT, with waves that fade out about a cutoff of 510 eV and end at 561, a shifted 2×2×1 k-mesh and 0.2 eV of Gaussian smearing, extrapolated to none. The meta-GGA r²SCAN relaxed all the atoms. The screened hybrid HSE06, the meta-GGA LAK and the GGA PBEsol are single points on its structures. Each functional's last run had a search for lower electronic states, and a free spin unless a note says otherwise. A hybrid gives the oxide the widest gap of these, and is the least suited to the metal. The learned potential PET-MAD relaxed 15 starts at this site. r²SCAN relaxed 4 of the resulting forms. Before r²SCAN's lowest form was chosen, another learned potential relaxed 64 distortions of the best so far, and r²SCAN relaxed 3 of the new forms that it gave. The lattice is the clean stack's. Every formation energy includes r²SCAN's step to a 4×4×1 mesh, which is −0.17 eV. The oxide's band edges are its bulk's in the same functional, lined up by the potential at its inner atoms. A glass's lie in the tails of its bands. The cell is neutral, so any charge on the defect comes from the electrodes, whose Fermi level sets it. Every value is for this cell's 10.5 × 10¹³ defects per cm², with no correction to a lone defect. Inside the oxide that density favours smaller charges, lowers a positive defect's levels and raises a negative one's. No value has vibrations or temperature.", "known_errors": "Against 10 measured barriers for electrons, in stacks with stoichiometric interfaces, HSE06 was 1.34 eV off on average (42% of their size), mostly too low. That failed our check, as it did no better between like cases than predicting no change. Against 8 measured barriers for electrons, in stacks with oxidised interfaces, HSE06 was 0.80 eV off on average (25% of their size), mostly too low. That failed our check, as it did no better between like cases than predicting no change. A defect's shift of the barrier had the measured sign in 9 of 9 cases in HSE06, as a median over sites, though 7 of those medians were under 0.1 eV. No formation energy or size of a shift was checked. Where this model's barriers differ from a real gate's, a defect inside the oxide can take another charge there, and its energy differs by about its charge times that. In r²SCAN, doubling the cell's area (at one k-point) lowered the formation energies of charged defects inside the oxide by 0.07 to 0.21 eV in HfO₂ (four cases, averaging 3.5% of their mean size) and by 0.4 to 0.5 eV in SiO₂ (three, 23%). It moved two in amorphous Al₂O₃ by −0.1 and +0.7 eV, the second of which had rebuilt the small cell's glass, and two at an interface by up to 0.06 eV. A harder search, from other random starts, agreed within 0.02 eV in 22 of 23 sampled cases, and lowered one O vacancy in a glass by 1.4 eV (23%). Both used only PET-MAD. Further starts from another learned potential lowered 5 of 50 cases by over 0.1 eV, by a median of 0.4 eV (19%) and up to 4.8, and the method says whether this case had those. No search annealed, so a lower form can still be missed, above all in a glass.", "notes": ["The barrier's shift is this form's, and not the defect's in general. In r²SCAN another form, in which no atom has left its site, is 0.21 eV higher, and at this cell's density shifts it by +0.80 eV instead of +0.50.", "With a free spin HSE06 makes a false magnet of this electrode (0.32 μB on its average atom), so its values here have no spin."], "conventions": "A formation energy exchanges atoms with fcc Al and Si. A solid element has its r²SCAN structure and no spin, and a hybrid's energy for a metal is a doubtful zero. Edges and peaks count from the Fermi level, and the near atoms' places from the defect, with z rising through the oxide from interface 1 to 2. The barrier runs from the Fermi level to the oxide's conduction edge. The bands' shift fades towards a far electrode because the two are shorted. The barrier's shift follows that of the bands back to the nearer interface, and a positive one raises the electrode's effective work function. A peak is one in the density of Kohn–Sham states on the oxide's atoms near the defect, between −5 and +2.8 eV, and isn't a charge transition level. An orbital of both spins that lay wholly on those atoms would count as two states.", "the_site_in_the_clean_stack_in_r²SCAN": [{"atom": "Si127", "bonds_angstrom": ["O 1.61", "O 1.62", "O 1.64", "O 1.65"], "bader_charge": 3.34}], "formation_energy_eV": {"HSE06": -0.43, "LAK": -0.57, "r²SCAN": -0.49, "PBEsol": -0.35}, "electron_barrier_of_the_clean_interface_eV": {"HSE06": 3.34, "LAK": 2.76, "r²SCAN": 3.07, "PBEsol": 2.79}, "shift_of_that_barrier_eV": {"HSE06": 0.51, "LAK": 0.49, "r²SCAN": 0.5, "PBEsol": 0.51}, "agreement_of_the_functionals": {"formation_energy": "the same sign in all, with a spread of 0.22 eV, or 48% of its mean size", "shift_of_the_barrier": "the same sign in all, with a spread of 0.02 eV, or 4% of its mean size"}, "relaxed_structure": {"r²SCAN": {"bonds_angstrom": {"Al186": {"O184": 1.7, "O139": 1.72, "O181": 1.82, "O165": 1.82}}, "new_bonds_between_host_atoms_angstrom": {"Ru69–O165": 2.3, "Ru70–O181": 2.12, "Ru73–O165": 2.1, "Ru74–O181": 2.11}, "broken_bonds_angstrom": {"Ru74–O165": 3.37}, "largest_move_of_a_host_atom_angstrom": {"within 5 Å": 1.38, "beyond": 0.32}, "near_atoms_angstrom": {"Al186": [0.0, 0.0, 0.0], "O184": [-1.38, -0.23, 0.97], "O139": [1.56, -0.31, 0.67], "O181": [-0.36, -1.13, -1.39], "O165": [0.2, 1.43, -1.12], "Ru70": [0.79, 0.08, -2.69], "Si122": [2.29, -0.48, 2.07], "Si104": [-2.54, 0.23, 1.94], "Ru74": [-1.99, -0.63, -2.64], "O86": [1.12, -0.68, 3.18], "Ru73": [-1.15, 1.98, -2.63], "O113": [-2.86, 1.78, 1.51], "Ru71": [0.03, -2.7, -2.62], "Ru69": [1.48, 2.59, -2.64], "O94": [-2.03, 0.18, 3.47], "O167": [3.05, 0.87, 2.55], "Ru67": [2.65, -1.94, -2.69]}}}, "other_minima_without_the_electronic_search": {"r²SCAN": [{"eV_higher": 0.1, "bonded_to": "four O"}, {"eV_higher": 0.21, "bonded_to": "four O"}, {"eV_higher": 0.25, "bonded_to": "four O"}, {"eV_higher": 0.46, "bonded_to": "three O and one Ru"}]}, "electrons": {"HSE06": {"oxide_edges_nearest_the_defect_in_the_clean_stack_eV": {"valence": -4.13, "conduction": 3.34}, "those_edges_as_the_layer_of_defects_shifts_them_eV": {"valence": -3.76, "conduction": 3.71}, "peaks_that_it_adds_in_that_gap": "none found", "bader_electrons_gained_by_the_electrode": -0.46, "bader_charges": {"Al186": 2.58, "O184": -1.68, "O139": -1.68, "O181": -1.23, "O165": -1.25}, "their_changes_from_the_clean_stack": {"O184": 0.0, "O139": 0.0, "O181": 0.18, "O165": 0.14}, "shift_of_the_oxide's_bands_eV_by_distance_from_that_interface": {"6 Å": 0.4, "9 Å": 0.32, "11 Å": 0.22, "14 Å": 0.13, "17 Å": 0.08}}, "LAK": {"oxide_edges_nearest_the_defect_in_the_clean_stack_eV": {"valence": -3.46, "conduction": 2.76}, "those_edges_as_the_layer_of_defects_shifts_them_eV": {"valence": -3.1, "conduction": 3.12}, "peaks_that_it_adds_in_that_gap": "none found", "bader_electrons_gained_by_the_electrode": -0.5, "bader_charges": {"Al186": 2.6, "O184": -1.7, "O139": -1.7, "O181": -1.25, "O165": -1.28}, "their_changes_from_the_clean_stack": {"O184": 0.0, "O139": 0.0, "O181": 0.18, "O165": 0.14}, "spin_on_the_near_atoms_muB": 0.0, "shift_of_the_oxide's_bands_eV_by_distance_from_that_interface": {"6 Å": 0.38, "9 Å": 0.31, "11 Å": 0.21, "14 Å": 0.12, "17 Å": 0.07}}, "r²SCAN": {"oxide_edges_nearest_the_defect_in_the_clean_stack_eV": {"valence": -3.3, "conduction": 3.06}, "those_edges_as_the_layer_of_defects_shifts_them_eV": {"valence": -2.93, "conduction": 3.44}, "peaks_that_it_adds_in_that_gap": [{"eV": 1.33, "state": "empty", "states_on_the_near_atoms": 0.4, "mostly_on": ["O181", "O165"]}], "bader_electrons_gained_by_the_electrode": -0.46, "bader_charges": {"Al186": 2.59, "O184": -1.69, "O139": -1.68, "O181": -1.22, "O165": -1.24}, "their_changes_from_the_clean_stack": {"O184": 0.0, "O139": 0.0, "O181": 0.17, "O165": 0.14}, "spin_on_the_near_atoms_muB": 0.0, "shift_of_the_oxide's_bands_eV_by_distance_from_that_interface": {"6 Å": 0.4, "9 Å": 0.31, "11 Å": 0.22, "14 Å": 0.13, "17 Å": 0.08}}, "PBEsol": {"oxide_edges_nearest_the_defect_in_the_clean_stack_eV": {"valence": -2.85, "conduction": 2.78}, "those_edges_as_the_layer_of_defects_shifts_them_eV": {"valence": -2.48, "conduction": 3.15}, "peaks_that_it_adds_in_that_gap": [{"eV": 1.29, "state": "empty", "states_on_the_near_atoms": 0.4, "mostly_on": ["O181", "O165"]}], "bader_electrons_gained_by_the_electrode": -0.44, "bader_charges": {"Al186": 2.53, "O184": -1.64, "O139": -1.64, "O181": -1.16, "O165": -1.18}, "their_changes_from_the_clean_stack": {"O184": 0.0, "O139": 0.0, "O181": 0.17, "O165": 0.14}, "spin_on_the_near_atoms_muB": 0.0, "shift_of_the_oxide's_bands_eV_by_distance_from_that_interface": {"6 Å": 0.39, "9 Å": 0.32, "11 Å": 0.22, "14 Å": 0.13, "17 Å": 0.08}}}, "run_times": ["search of the defect's forms with the learned potential PET-MAD (185 atoms): 182 s on 16 vCPUs (AMD EPYC).", "relaxation with r²SCAN, 9 runs (185 atoms): 140 to 298 s each on 16 vCPUs (AMD EPYC, Intel Xeon).", "single point with r²SCAN, 4 runs (185 atoms): 195 to 766 s each on 16 vCPUs (AMD EPYC, Intel Xeon).", "relaxations with a learned potential, and not DFT (185 atoms): 14 s on one shared H100.", "single point with HSE06, 2 runs (185 atoms): 42 to 1,002 s each on one H200.", "single point with HSE06 (185 atoms): 47 s on one H100.", "single point with LAK, 2 runs (185 atoms): 747 to 778 s each on 16 vCPUs (AMD EPYC, Intel Xeon).", "single point with PBEsol, 2 runs (185 atoms): 274 to 412 s each on 16 vCPUs (AMD EPYC)."]}